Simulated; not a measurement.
{"formula": "LaMg3Ir2", "space_group": "C2/m", "property": "Bader charges", "method": {"name": "r²SCAN, with Bader's analysis of the density", "program": "our DFT code", "known_error": "In our tests on over 100 crystals, our DFT code's and VASP's mean charges of an element differed by 0.01 e in the median, and by about 0.3 e at most, in perchlorates, where our DFT code's match a calculation with all the electrons."}, "notes": ["Sites are numbered by element in the order of the structure's list, and are given only where an element's atoms differ by 0.05 e or more.", "A Bader charge is not an oxidation state: in a salt it's usually smaller, and in an alloy it also counts how the atoms share the space.", "Our own script averages the atoms' charges, and gives any maximum of the density on a bond between two like atoms of a non-metal or metalloid to those atoms.", "Electrons between the atoms, as in an electride, count as an atom's unless the density has a maximum there.", "The values leave out spin–orbit coupling."], "structure": {"cell": {"a": 16.422, "b": 4.163, "c": 8.473, "beta": 120.64}, "sites": [["La", "4i", 0.1458, 0, 0.2196], ["Mg", "4i", 0.0415, 0, 0.7115], ["Mg", "4i", 0.3193, 0, 0.0907], ["Mg", "4i", 0.3912, 0, 0.4895], ["Ir", "4i", 0.2066, 0, 0.7222], ["Ir", "4i", 0.496, 0, 0.1436]], "relaxed_in": "r²SCAN", "starting_structure": "a calculated one from the Alexandria database"}, "values": {"mean_charges_e": {"La": 1.5, "Mg": 1.47, "Ir": -2.95}, "charges_of_unlike_sites_e": {"Mg1": 1.44, "Mg2": 1.51, "Mg3": 1.45, "Ir1": -3.28, "Ir2": -2.62}, "mean_basin_volumes_Å3": {"La": 22.7, "Mg": 7.0, "Ir": 40.4}}, "ground_state": {"method": "r²SCAN", "program": "our DFT code", "energy_above_hull_meV_per_atom": 62, "magnetic_order": "none"}, "run_times": {"this_property": ["Our DFT code, r²SCAN single point with Bader charges (12 atoms, 384 k-points): 26 s on 16 vCPUs (Intel Xeon)."]}}